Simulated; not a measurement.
{"subject": "Diffusion of Ag in place of Al, with one Al vacancy, along the Σ3 (111)[1-10] symmetric tilt boundary of RhAl (CsCl type)", "series": ["Vacancies, alone or with a guest, diffusing along the Σ3 (111)[1-10] symmetric tilt boundary of RhAl (CsCl type), in which the moving element changes", "Diffusion of Ag in place of Al, with one Al vacancy, along grain boundaries of RhAl (CsCl type), in which the boundary changes"], "method": "Plane-wave PAW r²SCAN, at a cutoff of 450 eV, with no spin–orbit coupling, zero-point energy, tunnelling or entropy. The periodic cell has 112 sites and one defect, 8.4 Å from its images. Its size is fixed, as are the atoms at its second boundary, 12.4 Å away. The perfect crystal's cell has 128 sites, and meshes that are about as dense. The perfect crystal's lowest form was also relaxed in r²SCAN in a cell of 432 sites. That changes its lowest energy by -0.18 eV in r²SCAN, and the segregation energies count from there. PBEsol and RPBE take r²SCAN's change. The perfect crystal's barriers are still the smaller cell's. A learned potential proposed the defect's forms and the hops between them, some of several atoms at once, within about 4.5 Å of the boundary. An optimiser of ours then relaxed on r²SCAN's forces the forms that might be lowest, and the forms and saddles of the lowest routes, aiming at 0.03 eV/Å, on 6 k-points and with a Gaussian smearing of 0.25 eV. Those runs had no spin. It passed by those of the host's hops that the potential, corrected by the case's DFT results, put about 0.3 eV or more under their route's top. Hops in which atoms pass from site to site in a ring round the cell, or that take an antisite about half its width from the rest of the defect, were left out. Each relaxed hop was traced from end to end, in steps that move no atom by more than about 1 Å, so a short one may have no points but its ends and its top. No frequencies were calculated. Each energy is a single point on 39 k-points, with a search for lower electronic states, extrapolated from a smearing of 0.15 eV. There the program solves a few k-points and interpolates to the rest, and the search's trials take a coarser mesh. The other methods are such single points on r²SCAN's deciding structures, on 39 k-points, scaled to their own volume of RhAl: PBEsol (360 eV, lengths × 0.9977) and RPBE (360 eV, lengths × 1.0142). Lengths, charges and moments are r²SCAN's. A route is a chain of hops that carries Ag on without end, at least partly along the named direction, and its migration barrier is its highest point over that defect's lowest form. A guest and its vacancy or extra atom travel together, within about half the cell's width, so routes on which they part are left out. Of the host's atoms only Al was sent from site to site, so forms and routes with antisites weren't sought, though any that turned up count. They could raise or lower the barrier. Each migration barrier counts from the lowest state in its own cell, so where the boundary binds the mover it can have a higher one than the crystal and still carry more.", "known_errors": "In random cases without a gap, a second search, twice as hard and on another potential, changed the easiest direction's value by 0.03 eV on average (2% of the mean value), and by over 0.1 eV in 4 of 32, and the other direction's by 0.02 eV on average (1% of the mean value), and by over 0.1 eV in 3 of 32. In tests, mostly of metals' grain boundaries, a new search in a cell of about twice the area changed the easiest direction's value by 0.15 eV on average (8% of the mean value), and by over 0.1 eV in 7 of 12, and the other direction's by 0.13 eV on average (6% of the mean value), and by over 0.1 eV in 3 of 11. One ordered boundary or interface at 0 K isn't a real one, which is more disordered and has many routes. ", "lab_check": "Too few measurements could be compared to pass or fail our migration barriers in conducting compounds. The mean error of r²SCAN was 1.56 eV for 3 loosely measured activation energies of guests in films of TiN (205% of their size, with all of ours too high). Such measurements disagree widely, and a film may have open gaps between its grains.", "clean_boundary": {"method": "r²SCAN", "crystal": "CsCl type", "sigma": 3, "disorientation_deg": 60.0, "energy_J_m2": 1.667, "excess_volume_A": 0.4, "work_of_separation_J_m2": 3.26, "roomiest_hole_radius_A": 2.08, "roomiest_hole_radius_in_the_bulk_A": 1.67, "repeat_in_coincidence_cells": 1, "found_by": "A search of 989 trials on interatomic potentials, ranked by the learned PET-MAD, varied the grains' slide, the boundary's number of atoms and its repeat, at the crystal's composition. r²SCAN relaxed the lowest candidates, and this is the lowest of those that ended soundly, or the simplest that ties with it."}, "in_the_perfect_crystal": [{"defect": "Ag in place of Al, with one Al vacancy", "searched": {"PET-MAD": {"starts": 20, "forms": 5, "paths": 4}, "r²SCAN": {"forms": 5, "paths": 1}}, "forms": [{"form": "A", "Ag": {"neighbours_A": {"Rh": [2.67, 2.67, 2.67, 2.67, 2.67, 2.67, 2.67, 2.67], "Al": [2.94, 2.94, 2.94, 2.96, 2.96, 2.97]}, "next_atom_beyond_those_A": 4.21, "Voronoi_volume_A3": 14.1, "from_the_nearest_Al_site_A": 0.01, "Bader_charge_e": -0.11}, "emptiest_Al_site_before_it_was_emptied": {"neighbours_A": {"Rh": [2.58, 2.58, 2.58, 2.58, 2.58, 2.58, 2.58, 2.58], "Al": [2.98, 2.98, 2.98, 2.98, 2.98, 2.98]}, "next_atom_beyond_those_A": 4.21, "Voronoi_volume_A3": 13.2}, "nearest_atom_to_that_site_now_A": 2.58, "Ag_to_that_A": 6.66, "over_the_lowest_form_eV": {"r²SCAN": 0.0}}, {"form": "B", "Ag": {"neighbours_A": {"Rh": [2.66, 2.66, 2.67, 2.67, 2.67, 2.67, 2.67, 2.67], "Al": [2.92, 2.93, 2.94, 2.95, 2.96, 2.96]}, "next_atom_beyond_those_A": 4.2, "Voronoi_volume_A3": 14.1, "from_the_nearest_Al_site_A": 0.01, "Bader_charge_e": -0.11}, "emptiest_Al_site_before_it_was_emptied": {"neighbours_A": {"Rh": [2.58, 2.58, 2.58, 2.58, 2.58, 2.58, 2.58, 2.58], "Al": [2.98, 2.98, 2.98, 2.98, 2.98, 2.98]}, "next_atom_beyond_those_A": 4.21, "Voronoi_volume_A3": 13.2}, "nearest_atom_to_that_site_now_A": 2.55, "Ag_to_that_A": 4.2, "over_the_lowest_form_eV": {"r²SCAN": 0.05}}, {"form": "C", "Ag": {"neighbours_A": {"Rh": [2.67, 2.67, 2.67, 2.67, 2.67, 2.67, 2.67, 2.68], "Al": [2.94, 2.94, 2.94, 2.96, 2.96, 2.96]}, "next_atom_beyond_those_A": 4.21, "Voronoi_volume_A3": 14.1, "from_the_nearest_Al_site_A": 0.01, "Bader_charge_e": -0.1}, "emptiest_Al_site_before_it_was_emptied": {"neighbours_A": {"Rh": [2.58, 2.58, 2.58, 2.58, 2.58, 2.58, 2.58, 2.58], "Al": [2.98, 2.98, 2.98, 2.98, 2.98, 2.98]}, "next_atom_beyond_those_A": 4.21, "Voronoi_volume_A3": 13.2}, "nearest_atom_to_that_site_now_A": 2.47, "Ag_to_that_A": 5.14, "over_the_lowest_form_eV": {"r²SCAN": 0.07}}, {"form": "D", "Ag": {"neighbours_A": {"Rh": [2.65, 2.65, 2.65, 2.65, 2.69, 2.69, 2.69, 2.69], "Al": [2.93, 2.93, 2.93, 2.93, 3.0]}, "next_atom_beyond_those_A": 4.14, "Voronoi_volume_A3": 14.5, "from_the_nearest_Al_site_A": 0.05, "Bader_charge_e": -0.11}, "emptiest_Al_site_before_it_was_emptied": {"neighbours_A": {"Rh": [2.58, 2.58, 2.58, 2.58, 2.58, 2.58, 2.58, 2.58], "Al": [2.98, 2.98, 2.98, 2.98, 2.98, 2.98]}, "next_atom_beyond_those_A": 4.21, "Voronoi_volume_A3": 13.2}, "nearest_atom_to_that_site_now_A": 2.59, "Ag_to_that_A": 2.93, "over_the_lowest_form_eV": {"r²SCAN": 0.17}}], "main_hops": [{"hop": 1, "between_forms": ["D", "D"], "atoms_that_move_A": [["Ag", 2.87]], "Ag_at_the_top": {"neighbours_A": {"Rh": [2.44, 2.44, 2.44, 2.44]}, "next_atom_beyond_those_A": 3.27, "Voronoi_volume_A3": 18.4, "Bader_charge_e": 0.04}, "top_over_its_two_ends_eV": {"r²SCAN": [2.55, 2.55]}, "top_over_the_lowest_form_eV": {"r²SCAN": 2.71}}], "lowest_route_in_any_direction": {"hops_in_a_repeat": 5, "repeat_A": 2.98, "highest_hop": 1, "migration_barrier_eV": {"r²SCAN": 2.71, "PBEsol": 2.76, "RPBE": 2.4}}}], "at_the_boundary": [{"defect": "Ag in place of Al, with one Al vacancy", "searched": {"PET-MAD": {"starts": 52, "forms": 27, "paths": 50}, "r²SCAN": {"forms": 8, "paths": 5, "further_tops_looked_at": 1}}, "forms": [{"form": "A", "Ag": {"height_A": 0.0, "neighbours_A": {"Rh": [2.72, 2.72, 2.72, 3.05, 3.05, 3.05, 3.05, 3.05, 3.05]}, "next_atom_beyond_those_A": 3.55, "Voronoi_volume_A3": 19.4, "from_the_nearest_Al_site_A": 1.22}, "emptiest_Al_site_before_it_was_emptied": {"height_A": 1.22, "neighbours_A": {"Al": [2.45, 2.85, 2.85, 2.85], "Rh": [2.46, 2.53, 2.53, 2.53, 2.72, 2.72, 2.72]}, "next_atom_beyond_those_A": 3.99, "Voronoi_volume_A3": 13.6}, "nearest_atom_to_that_site_now_A": 1.23, "Ag_to_that_A": 1.23, "over_the_lowest_form_eV": {"r²SCAN": 0.0}}, {"form": "B", "Ag": {"height_A": 2.64, "neighbours_A": {"Rh": [2.63, 2.63, 2.65, 2.66, 2.72, 2.72, 2.75, 2.75], "Al": [2.79, 2.79, 2.96, 2.96, 3.04]}, "next_atom_beyond_those_A": 3.48, "Voronoi_volume_A3": 14.5, "from_the_nearest_Al_site_A": 0.08}, "emptiest_Al_site_before_it_was_emptied": {"height_A": 1.22, "neighbours_A": {"Al": [2.45, 2.85, 2.85, 2.85], "Rh": [2.46, 2.53, 2.53, 2.53, 2.72, 2.72, 2.72]}, "next_atom_beyond_those_A": 3.99, "Voronoi_volume_A3": 13.6}, "nearest_atom_to_that_site_now_A": 1.34, "Ag_to_that_A": 4.54, "host_atoms_well_off_their_sites": 1, "over_the_lowest_form_eV": {"r²SCAN": 0.47}}, {"form": "C", "Ag": {"height_A": 1.1, "neighbours_A": {"Al": [2.31, 2.91, 2.92], "Rh": [2.62, 2.62, 2.64, 2.7, 2.78, 2.86, 2.86]}, "next_atom_beyond_those_A": 3.86, "Voronoi_volume_A3": 15.5, "from_the_nearest_Al_site_A": 0.15}, "emptiest_Al_site_before_it_was_emptied": {"height_A": 2.71, "neighbours_A": {"Rh": [2.55, 2.55, 2.55, 2.62, 2.62, 2.62, 2.65, 2.71], "Al": [2.85, 2.85, 2.85, 3.01, 3.01, 3.01]}, "next_atom_beyond_those_A": 4.21, "Voronoi_volume_A3": 13.3}, "nearest_atom_to_that_site_now_A": 2.58, "Ag_to_that_A": 2.85, "over_the_lowest_form_eV": {"r²SCAN": 1.24}}, {"form": "D", "Ag": {"height_A": 2.66, "neighbours_A": {"Rh": [2.65, 2.65, 2.65, 2.7, 2.7, 2.7, 2.74, 2.77], "Al": [2.81, 2.81, 2.81, 2.99, 2.99, 2.99]}, "next_atom_beyond_those_A": 4.21, "Voronoi_volume_A3": 14.2, "from_the_nearest_Al_site_A": 0.05}, "emptiest_Al_site_before_it_was_emptied": {"height_A": 2.71, "neighbours_A": {"Rh": [2.55, 2.55, 2.55, 2.62, 2.62, 2.62, 2.65, 2.71], "Al": [2.85, 2.85, 2.85, 3.01, 3.01, 3.01]}, "next_atom_beyond_those_A": 4.21, "Voronoi_volume_A3": 13.3}, "nearest_atom_to_that_site_now_A": 2.57, "Ag_to_that_A": 6.83, "over_the_lowest_form_eV": {"r²SCAN": 1.47}}], "main_hops": [{"hop": 1, "between_forms": ["one that isn't listed", "one that isn't listed"], "atoms_that_move_A": [["Al", 2.75], ["Al", 1.2]], "Al_at_the_top": {"height_A": 1.66, "neighbours_A": {"Rh": [2.28, 2.28, 2.35, 2.37]}, "next_atom_beyond_those_A": 2.81, "Voronoi_volume_A3": 16.5}, "top_over_the_lowest_form_eV": {"r²SCAN": 2.31}}, {"hop": 2, "between_forms": ["C", "B"], "atoms_that_move_A": [["Ag", 2.78], ["Al", 1.32]], "Ag_at_the_top": {"height_A": 1.61, "neighbours_A": {"Rh": [2.5, 2.5, 2.51, 2.56], "Al": [2.63]}, "next_atom_beyond_those_A": 3.16, "Voronoi_volume_A3": 18.0}, "top_over_its_two_ends_eV": {"r²SCAN": [1.11, 1.88]}, "top_over_the_lowest_form_eV": {"r²SCAN": 2.35}}, {"hop": 3, "between_forms": ["D", "B"], "atoms_that_move_A": [["Al", 2.69], ["Al", 1.08]], "Al_at_the_top": {"height_A": 1.69, "neighbours_A": {"Rh": [2.3, 2.31, 2.34, 2.36]}, "next_atom_beyond_those_A": 2.81, "Voronoi_volume_A3": 16.5}, "top_over_its_two_ends_eV": {"r²SCAN": [0.9, 1.89]}, "top_over_the_lowest_form_eV": {"r²SCAN": 2.37}}], "lowest_route_along_[1-10]": {"hops_in_a_repeat": 12, "repeat_A": {"[1-10]": 2.11, "[11-2]": 3.65}, "highest_hop": 3, "migration_barrier_eV": {"r²SCAN": 2.37, "PBEsol": 2.29, "RPBE": 2.15}}, "lowest_route_along_[11-2]": {"hops_in_a_repeat": 12, "repeat_A": {"[1-10]": 2.11, "[11-2]": 3.65}, "highest_hop": 3, "migration_barrier_eV": {"r²SCAN": 2.37, "PBEsol": 2.29, "RPBE": 2.15}}}], "result": {"in the perfect crystal": {"migration_barrier_eV": {"r²SCAN": 2.71, "PBEsol": 2.76, "RPBE": 2.4}}, "along [1-10]": {"migration_barrier_eV": {"r²SCAN": 2.37, "PBEsol": 2.29, "RPBE": 2.15}}, "along [11-2]": {"migration_barrier_eV": {"r²SCAN": 2.37, "PBEsol": 2.29, "RPBE": 2.15}}, "segregation_energy_eV_negative_if_bound": {"r²SCAN": -0.9, "PBEsol": -0.88, "RPBE": -0.85}, "easiest_top_over_the_lowest_state_in_the_perfect_crystal_eV": {"r²SCAN": 1.47, "PBEsol": 1.41, "RPBE": 1.3}, "easiest_direction_less_the_perfect_crystal_eV": {"r²SCAN": -0.35, "PBEsol": -0.46, "RPBE": -0.25}, "agreement": "The methods agree on the sign. In r²SCAN, PBEsol and RPBE the migration barrier is lower along the boundary. They span 0.21 eV, or 46% of the largest.", "with_the_segregation_energy_counted": {"about": "That difference plus the segregation energy is the change in the activation energy of the flux that this defect carries, while it's dilute and in equilibrium with the perfect crystal. A strongly bound one soon fills its sites, and then gains less. Another defect may carry more.", "easiest_direction_less_the_perfect_crystal_eV": {"r²SCAN": -1.25, "PBEsol": -1.34, "RPBE": -1.11}, "agreement": "The methods agree on the sign. In r²SCAN, PBEsol and RPBE that flux has a lower activation energy along the boundary. They span 0.23 eV, or 17% of the largest."}, "log10_rates": {"about": "The common logarithm of (kT/h) exp(−E/kT), per second, with that migration barrier as E. The prefactor is assumed, and entropies and correlation are left out, so it may be off by a few powers of ten. It's for a defect that is already there.", "at_100_C": {"easiest direction": {"r²SCAN": -19.1, "PBEsol": -18.0, "RPBE": -16.1, "spread": 3.0}, "perfect crystal": {"r²SCAN": -23.7, "PBEsol": -24.4, "RPBE": -19.5, "spread": 4.9}}, "at_400_C": {"easiest direction": {"r²SCAN": -4.6, "PBEsol": -4.0, "RPBE": -2.9, "spread": 1.7}, "perfect crystal": {"r²SCAN": -7.1, "PBEsol": -7.5, "RPBE": -4.8, "spread": 2.7}}}}, "structures": {"of": "Ag in place of Al, with one Al vacancy, at the boundary, relaxed in r²SCAN", "cell_A": [[8.4246, 0.0, 0.0], [4.2123, 7.2959, 0.0], [0.0, 0.0, 24.8671]], "boundary_at_z_A": 12.43, "symbols": "Rh Rh Rh Rh Rh Rh Rh Rh Rh Rh Rh Rh Al Al Al Al Al Al Al Al Rh Rh Rh Rh Rh Rh Rh Rh Rh Rh Rh Rh Rh Rh Rh Rh Rh Rh Rh Rh Rh Rh Rh Rh Rh Rh Rh Rh Rh Rh Rh Rh Rh Rh Rh Rh Rh Rh Rh Rh Rh Rh Rh Rh Al Al Al Al Al Al Al Al Al Al Al Al Al Al Al Al Al Al Al Al Al Al Al Al Al Al Al Al Al Al Al Al Al Al Al Al Al Al Al Al Al Al Al Al Al Al Ag", "lowest_form_A": [[2.11, 1.22, 0.0], [4.21, 2.43, 1.93], [4.21, 2.43, 22.93], [4.21, 4.86, 0.0], [6.32, 6.08, 1.93], [6.32, 6.08, 22.93], [6.32, 1.22, 0.0], [8.43, 2.43, 1.93], [8.43, 2.43, 22.93], [8.43, 4.86, 0.0], [10.53, 6.08, 1.93], [10.53, 6.08, 22.93], [0.0, 0.0, 1.22], [0.0, 0.0, 23.64], [2.11, 3.65, 1.22], [2.11, 3.65, 23.64], [4.21, 0.0, 1.22], [4.21, 0.0, 23.64], [6.32, 3.65, 1.22], [6.32, 3.65, 23.64], [0.0, 0.0, 3.7], [2.1, 1.21, 5.39], [4.21, 2.43, 7.1], [0.0, -0.0, 8.84], [2.1, 1.21, 10.58], [4.21, 2.43, 12.43], [2.1, 1.21, 14.29], [-0.0, -0.0, 16.03], [4.21, 2.43, 17.76], [2.1, 1.21, 19.48], [0.0, 0.0, 21.17], [2.11, 3.65, 3.69], [4.21, 4.87, 5.38], [6.32, 6.08, 7.1], [2.11, 3.65, 8.77], [4.21, 4.87, 10.58], [6.57, 5.93, 12.43], [4.21, 4.87, 14.29], [2.11, 3.65, 16.1], [6.32, 6.08, 17.77], [4.21, 4.87, 19.48], [2.11, 3.65, 21.18], [4.21, 0.0, 3.69], [6.32, 1.21, 5.39], [8.43, 2.43, 7.1], [4.21, 0.0, 8.77], [6.33, 1.21, 10.58], [8.42, 2.72, 12.43], [6.33, 1.21, 14.29], [4.21, 0.0, 16.1], [8.42, 2.43, 17.77], [6.32, 1.21, 19.48], [4.21, 0.0, 21.18], [6.32, 3.65, 3.69], [8.43, 4.86, 5.37], [10.53, 6.08, 7.1], [6.32, 3.65, 8.77], [8.43, 4.86, 10.45], [10.28, 5.93, 12.43], [8.42, 4.86, 14.41], [6.32, 3.65, 16.1], [10.53, 6.08, 17.77], [8.42, 4.86, 19.5], [6.32, 3.65, 21.18], [2.1, 1.22, 2.73], [4.21, 2.43, 4.5], [0.0, -0.0, 6.3], [2.1, 1.21, 8.02], [4.21, 2.43, 9.78], [4.21, 2.43, 15.09], [2.1, 1.21, 16.84], [0.0, -0.0, 18.57], [4.21, 2.43, 20.36], [2.1, 1.22, 22.14], [4.21, 4.86, 2.73], [6.32, 6.08, 4.5], [2.11, 3.64, 6.24], [4.21, 4.87, 8.02], [6.28, 6.1, 9.8], [2.11, 3.65, 11.22], [2.1, 3.65, 13.65], [6.28, 6.1, 15.07], [4.21, 4.87, 16.84], [2.11, 3.64, 18.62], [6.32, 6.08, 20.36], [4.21, 4.86, 22.14], [6.32, 1.22, 2.73], [8.43, 2.43, 4.5], [4.21, 0.0, 6.24], [6.33, 1.21, 8.02], [8.43, 2.38, 9.8], [4.21, -0.0, 11.22], [4.21, -0.0, 13.65], [8.42, 2.38, 15.07], [6.33, 1.21, 16.84], [4.21, 0.0, 18.62], [8.42, 2.43, 20.36], [6.32, 1.22, 22.14], [8.42, 4.86, 2.72], [10.53, 6.08, 4.5], [6.32, 3.64, 6.24], [8.43, 4.86, 7.97], [10.57, 6.1, 9.8], [6.32, 3.65, 11.22], [6.32, 3.65, 13.65], [10.57, 6.1, 15.07], [8.42, 4.86, 16.9], [6.32, 3.64, 18.62], [10.53, 6.08, 20.36], [8.43, 4.86, 22.14], [0.0, 0.0, 12.44]], "top_of_the_easiest_route_A": [[2.11, 1.22, 0.0], [4.21, 2.43, 1.93], [4.21, 2.43, 22.93], [4.21, 4.86, 0.0], [6.32, 6.08, 1.93], [6.32, 6.08, 22.93], [6.32, 1.22, 0.0], [8.43, 2.43, 1.93], [8.43, 2.43, 22.93], [8.43, 4.86, 0.0], [10.53, 6.08, 1.93], [10.53, 6.08, 22.93], [0.0, 0.0, 1.22], [0.0, 0.0, 23.64], [2.11, 3.65, 1.22], [2.11, 3.65, 23.64], [4.21, 0.0, 1.22], [4.21, 0.0, 23.64], [6.32, 3.65, 1.22], [6.32, 3.65, 23.64], [0.0, 0.01, 3.67], [2.1, 1.23, 5.36], [4.21, 2.45, 7.03], [0.01, 0.02, 8.75], [2.02, 1.22, 10.59], [4.29, 2.36, 12.51], [2.1, 1.24, 14.27], [0.02, -0.0, 16.12], [4.22, 2.42, 17.8], [2.11, 1.2, 19.5], [0.0, -0.01, 21.19], [2.1, 3.65, 3.68], [4.21, 4.88, 5.36], [6.31, 6.1, 7.07], [2.03, 3.7, 8.81], [4.17, 4.97, 10.59], [6.32, 6.11, 12.43], [4.41, 4.84, 14.35], [2.11, 3.58, 16.14], [6.32, 6.05, 17.8], [4.22, 4.85, 19.51], [2.11, 3.64, 21.19], [4.21, 0.0, 3.68], [6.32, 1.22, 5.36], [8.43, 2.44, 7.07], [4.2, -0.05, 8.74], [6.39, 1.22, 10.5], [8.34, 2.39, 12.43], [6.32, 1.15, 14.39], [4.2, -0.01, 16.12], [8.42, 2.42, 17.8], [6.32, 1.21, 19.51], [4.21, -0.01, 21.19], [6.32, 3.65, 3.68], [8.43, 4.87, 5.36], [10.54, 6.1, 7.07], [6.37, 3.71, 8.74], [8.43, 4.88, 10.59], [10.5, 6.25, 12.29], [8.24, 4.83, 14.33], [6.32, 3.61, 16.14], [10.53, 6.06, 17.81], [8.42, 4.85, 19.51], [6.32, 3.64, 21.19], [2.11, 1.22, 2.72], [4.21, 2.44, 4.49], [0.0, 0.01, 6.23], [2.12, 1.25, 8.01], [0.0, 0.04, 11.23], [4.18, 2.41, 15.12], [2.11, 1.18, 16.87], [-0.0, -0.02, 18.64], [4.21, 2.42, 20.38], [2.11, 1.21, 22.14], [4.21, 4.87, 2.72], [6.32, 6.09, 4.49], [2.1, 3.66, 6.26], [4.2, 4.86, 8.01], [6.31, 6.1, 9.76], [2.11, 3.62, 11.57], [2.11, 4.8, 14.12], [6.32, 6.16, 15.17], [4.19, 4.86, 16.87], [2.11, 3.64, 18.64], [6.32, 6.07, 20.38], [4.21, 4.86, 22.14], [6.32, 1.22, 2.72], [8.43, 2.44, 4.49], [4.21, 0.01, 6.22], [6.3, 1.24, 7.98], [8.43, 2.47, 9.75], [4.18, 0.07, 11.2], [4.25, -0.05, 13.67], [8.46, 2.41, 15.11], [6.32, 1.16, 16.89], [4.22, -0.02, 18.64], [8.43, 2.42, 20.38], [6.32, 1.21, 22.15], [8.43, 4.87, 2.72], [10.53, 6.09, 4.49], [6.32, 3.66, 6.22], [8.43, 4.88, 7.98], [10.52, 6.09, 9.7], [6.28, 3.68, 11.21], [6.32, 3.47, 13.64], [12.59, 7.24, 13.68], [8.45, 4.86, 16.87], [6.32, 3.63, 18.64], [10.53, 6.07, 20.36], [8.43, 4.86, 22.15], [4.2, 2.46, 9.76]]}, "run_times": ["search for forms and paths on the learned potential PET-MAD (111 atoms): 654 s on 16 vCPUs (AMD EPYC 9755).", "force constants on the learned potential PET-MAD, from which DFT's optimiser starts, 5 runs (111 atoms): 35 to 152 s each on 8 vCPUs (AMD EPYC 9755).", "r²SCAN relaxations of forms, paths and saddles in the DFT code, 6 runs (111 atoms): 15 to 52 s each on one H100.", "search for forms and paths on the learned potential PET-MAD, 8 runs (111 to 127 atoms): 1 to 196 s each on 8 vCPUs (AMD EPYC 9755).", "r²SCAN single point, with a search for lower electronic states, in the DFT code, 8 runs (111 to 112 atoms): 734 to 1,149 s each on 8 vCPUs (AMD EPYC 9755, Intel Xeon).", "PBEsol stresses of the perfect crystal, for its lattice, in the DFT code (2 atoms): 10 s on 16 vCPUs (AMD EPYC).", "PBEsol single point, with a search for lower electronic states, in the DFT code, 4 runs (111 to 112 atoms): 300 to 430 s each on 8 vCPUs (AMD EPYC 9755, Intel Xeon).", "RPBE stresses of the perfect crystal, for its lattice, in the DFT code (2 atoms): 8 s on 16 vCPUs (AMD EPYC).", "RPBE single point, with a search for lower electronic states, in the DFT code, 4 runs (111 to 112 atoms): 334 to 444 s each on 8 vCPUs (AMD EPYC, AMD EPYC 9755).", "r²SCAN relaxations of forms, paths and saddles in the DFT code, 5 runs (127 atoms): 174 to 606 s each on 8 vCPUs (AMD EPYC 9755).", "r²SCAN single point, with a search for lower electronic states, in the DFT code, 8 runs (127 to 432 atoms): 30 to 132 s each on one H100.", "PBEsol single point, with a search for lower electronic states, in the DFT code, 3 runs (127 atoms): 18 to 20 s each on one H100.", "RPBE single point, with a search for lower electronic states, in the DFT code, 3 runs (127 atoms): 18 to 23 s each on one H100.", "r²SCAN single point, with a search for lower electronic states, in the DFT code (128 atoms): 207 s on 16 vCPUs (AMD EPYC).", "PBEsol single point, with a search for lower electronic states, in the DFT code (128 atoms): 87 s on 16 vCPUs (AMD EPYC).", "RPBE single point, with a search for lower electronic states, in the DFT code (128 atoms): 80 s on 16 vCPUs (AMD EPYC).", "r²SCAN relaxation (127 atoms): 170 s on 8 vCPUs (AMD EPYC 9755).", "r²SCAN relaxation (431 atoms): 15 s on one H100."]}